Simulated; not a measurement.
{"film": "amorphous In–Ga oxide (In:Ga = 1:2)", "defect": "one added H", "method": "Plane-wave PAW DFT in VASP 6.6.1, with the potentials In_d, Ga_d_GW, Zn, O and H, at 450 eV, in a periodic amorphous cell of about 72 metal atoms, made self-consistent at the one k-point (¼, ¼, ¼). Each run begins with a rough one in PBEsol, which in a charged cell gives a BRMIX warning, as it starts from neutral atoms. Every run is a single point at a structure that r²SCAN relaxed in our DFT code, in a cell that a learned potential had quenched. A defect's structure is a minimum from a search about one site. It needn't be the lowest there, nor its charge the stable one. The cell has one defect for about 100 O, and a uniform background cancels any charge. Its O are matched to the perfect film's by the least movement, which also names any vacant site, and a distance from the defect is from the nearest of that site and its H. r²SCAN and LAK are meta-GGAs, and HSE06 is a screened hybrid. A shift is a core electron's binding energy, as XPS sees it, less its element's mean in the perfect cell. An initial-state shift has no hole, and is that of the depth of r²SCAN's 1s level, for the metals too. A shift with the hole comes from the cost in total energy of taking an electron from one atom's O 1s, In 3d, Ga 2p or Zn 2p shell and out of the cell, while the valence electrons relax, without spin, and the atoms and the other core electrons are held. That cost less the 1s level's depth is set against its mean over eight O, or two atoms of that metal, drawn at random from the perfect cell, and the difference is added to the initial-state shift. A defect's cell is aligned with the perfect one on the levels of the half of the atoms that lie furthest from the defect. The atoms described are any hydroxyl's O, the nearest metal to any H on metal and, where electrons are trapped, the nearby metal or pair of metals whose spheres gain most s electrons in r²SCAN. Beside an H, those must also match the metals that hold the electrons in our DFT code. If that leaves no O or no metal, the most changed one is added, which is that within 4 Å whose 1s level the defect moves most, up or down. In, Ga and Zn count as bonded to O within 2.65, 2.35 and 2.5 Å, and to H within 2.45, 2.2 and 2.25, and H to O within 1.3.", "film's_making": "The film is modelled by 8 cubic, periodic and stoichiometric cells of 180 atoms, with no surface and no hydrogen of their own. A learned potential cooled each from a melt, at 10 K/ps from 1,900 to 700 K, at no pressure. r²SCAN relaxed the cells to zero pressure, though a cube keeps a shear stress of about 1 GPa, and aged them: it put a vacancy (neutral, and +2) or a proton at each O, or a hydride beside each metal atom, relaxed, undid that and relaxed again, and kept any form that was over 0.04 eV lower with no O–O or metal–metal bond. A wider search can still find lower ones. A sputtered or ALD film isn't made so, and its structure may differ.", "known_errors": "An initial-state shift can have the wrong sign beside a defect: in our first 450 or so defects, r²SCAN's hole added 0.4 to 1.0 eV at a hydroxyl, and took 0.3 to 1.0 eV from a metal with trapped electrons, 0.2 ± 0.1 from a hydride's metal and 0.1 ± 0.2 from an O beside a vacancy. Beside a charged defect that was alone, with no free carriers, the shifts would be roughly 0.2 eV higher for each positive charge and lower for each negative one, which can be 100% of them, and that isn't added. The few drawn atoms leave the zero of the shifts with a hole unsure by about 0.04 eV, or 8% of a shift of 0.5 eV. In five defects' cells, a cutoff of 600 eV or four k-points moved r²SCAN's shifts by at most 0.01 eV, or 2% of their mean size. Between gases, such shifts were within about 5% of those of PySCF with all electrons, though each metal had only two or three gases. No larger cell was tried, and no second code has repeated a film.", "lab_check": "Against hydroxyls' measured O 1s shifts in eight crystalline hydroxides and oxyhydroxides, r²SCAN's were 14% (0.16 eV) off on average, mostly too small, which passes our bar of 25%. LAK's and HSE06's were 12% off. In amorphous InGaZnO₄, ZnGa₂O₄ and ZnAl₂O₄, seven separations of O 1s from a metal's line, less the same in that metal's own oxide, were 92% (0.23 eV) off in r²SCAN, which misses that bar, though the sources themselves scatter by 0.1 to 0.3 eV. The shifts of metal–metal bonds in GaSe and InSe had the right sign and were 33% too small, but are too few for a test. No shift at a vacancy or a hydride was checked.", "series": "XPS shifts: added H atoms in amorphous In–Ga oxide (In:Ga = 1:2)", "cell": {"name": "cell 4, site 116", "atoms_with_no_defect": "In24 Ga48 O108", "side_Å": 13.1, "film's_density_g/cm³": 5.82}, "charge": "+1", "hydrogen_is": "a hydroxyl", "atoms_within_4_Å_of_the_defect_or_described_below,_by_their_numbers_in_this_cell,_xyz_in_Å": "H 180: 0.00 0.00 0.00; O 168: 0.22 -0.77 0.55; Ga 24: 1.77 -1.44 -0.40; O 148: -2.05 1.09 1.04; O 116: 1.38 -0.55 -2.16; In 12: -0.52 0.31 2.58; O 123: 0.55 1.99 1.91; O 163: -0.71 2.82 -0.71; Ga 45: -2.97 -0.51 0.73; O 137: 3.11 -0.10 -0.25; In 3: -0.84 -3.17 -0.37; Ga 69: 2.62 0.78 -1.88; O 101: -3.13 0.26 -1.10; Ga 71: -2.52 2.14 -0.69; O 102: -1.31 -2.24 -2.17; O 176: 2.11 2.42 -1.30; O 79: 1.18 -3.08 -1.07; Ga 49: -0.16 3.37 0.96; O 74: -2.62 -2.35 0.49; O 126: -2.31 -0.86 2.69; O 127: -0.35 -3.30 1.72; O 132: 0.58 -1.25 3.68; O 113: 2.81 -2.63 0.83", "atoms": [{"line": "O 1s of atom 168", "is": "a hydroxyl's O", "neighbours_(and_how_many_O_each_metal_has)": "Ga at 1.93 Å (5 O), In at 2.41 Å (7 O); H at 0.971 Å", "from_the_defect_Å": 0.97, "in_the_perfect_film": "Ga at 1.84 Å (5 O), In at 2.16 Å (6 O), In at 2.30 Å (6 O)", "moved_from_there_Å": 0.68, "initial-state_shift_in_r²SCAN_eV": 1.04, "of_which_the_change_from_the_perfect_film_eV": 1.29, "shift_with_the_hole_eV": {"r²SCAN": 1.74, "LAK": 1.89, "HSE06": 1.73}}, {"line": "Ga 2p of atom 24", "is": "the most changed metal within 4 Å", "neighbours": "O at 1.87, 1.90, 1.93, 2.01 and 2.01 Å; nearest metal Ga at 2.80 Å", "from_the_defect_Å": 2.31, "in_the_perfect_film": "O at 1.84, 1.89, 1.91, 1.99 and 2.10 Å; nearest metal Ga at 2.78 Å", "moved_from_there_Å": 0.06, "initial-state_shift_in_r²SCAN_eV": 0.28, "of_which_the_change_from_the_perfect_film_eV": 0.34, "shift_with_the_hole_eV": {"r²SCAN": 0.22, "LAK": 0.28, "HSE06": 0.23}}], "other_atoms_within_4_Å": {"columns": "the atom (and its neighbours), its distance from the defect in Å, its initial-state shift in r²SCAN, and the change in that from the perfect film, in eV", "rows": ["O 148 (In2Ga2) 2.54 0.22 0.04", "O 116 (InGa2) 2.62 0.07 0.01", "In 12 (7 O, was 6 O) 2.65 0.28 0.17", "O 123 (InGa2) 2.81 -0.01 0.11", "O 163 (Ga3) 2.99 -0.12 0.14", "Ga 45 (5 O) 3.10 0.45 0.09", "O 137 (InGa2, was In2Ga2) 3.12 0.23 0.12", "In 3 (5 O) 3.30 0.08 0.14", "Ga 69 (4 O) 3.32 -0.04 0.06", "O 101 (In2Ga2) 3.32 0.37 0.05", "Ga 71 (5 O) 3.37 0.09 0.06", "O 102 (In3) 3.39 -0.57 -0.04", "O 176 (Ga3) 3.46 -0.06 0.08", "O 79 (In3Ga) 3.47 0.19 0.16", "Ga 49 (4 O) 3.51 -0.14 0.12", "O 74 (In3Ga) 3.55 0.17 0.16", "O 126 (In2Ga2) 3.65 0.51 0.08", "O 127 (In3Ga) 3.74 0.28 0.28", "O 132 (In2Ga) 3.93 0.15 0.44", "O 113 (In3Ga) 3.94 0.34 0.34"]}, "initial-state_shifts_in_r²SCAN_of_the_cell's_107_O_other_than_a_hydroxyl's": {"mean_change_from_the_perfect_film_of_the_14_within_4_Å_eV": 0.14, "greatest_eV": {"here": 0.89, "at_the_same_sites_in_the_perfect_film": 0.87}, "number_over_+0.8_eV": {"here": 2, "at_the_same_sites_in_the_perfect_film": 2}}, "rough_addition_to_the_shifts_beside_the_defect_if_it_were_alone,_with_no_background_or_free_carriers,_as_a_point_charge_in_the_film's_calculated_static_permittivity_eV": 0.2, "mean_seconds_for_one_hole_on_16_vCPUs,_with_the_last_two_starting_from_r²SCAN's_orbitals": {"the start in PBEsol": 282, "r²SCAN": 437, "LAK": 658, "HSE06": 3139}, "run_times": ["r²SCAN ground state, with core levels and field gradients, in VASP, 2 runs (180 to 181 atoms): 530 to 738 s each on 16 vCPUs (AMD EPYC).", "single points with a core hole in r²SCAN, then LAK, then HSE06, in VASP, 2 runs (181 atoms): 3,594 to 5,441 s each on 16 vCPUs (AMD EPYC).", "LAK ground state, with core levels and field gradients, in VASP (181 atoms): 1,169 s on 16 vCPUs (AMD EPYC).", "HSE06 ground state, with core levels and field gradients, in VASP (181 atoms): 3,024 s on 16 vCPUs (Intel Xeon)."]}